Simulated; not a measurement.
{"formula": "Bi2(SO4)(TeO3)2", "space_group": "C2/c", "property": "Seebeck coefficient against doping and temperature", "of": {"carriers": "electrons"}, "method": {"name": "Boltzmann equation at a constant relaxation time, on r²SCAN's bands with spin–orbit coupling", "program": "The DFT code and BoltzTraP2 26.3.1", "known_error": "In our only tests with gaps over 1 eV in r²SCAN, on three oxides and TiCoSb, whose gaps reach 2.2 eV, it fell short of all 14 measured coefficients, typically by a third."}, "notes": ["BoltzTraP2 interpolated the bands from 112 k-points that symmetry leaves distinct, and misses further points near the edges by about 2 meV.", "Each mass is that of one parabolic band with as many electrons and the same conductivity or Seebeck coefficient.", "The values without an axis are for grains of all orientations side by side. In so low a symmetry the axes are the conductivity's principal ones, which are found anew at each doping and temperature.", "While one sign of carrier conducts, the coefficient depends on how the relaxation time changes with energy, and not on its length. The second set of values has scattering in proportion to the density of states, which in doped crystals missed measurements by more, nearly always falling short, and sometimes had the wrong sign.", "The highest power factor is sought among the dopings of 10¹⁷ to 10²¹ per cm³ that give the coefficient the carriers' own sign, and leave the Fermi level within 0.5 eV of the gap.", "Doping only moves the Fermi level in the static crystal's bands, which is crude at 10²¹ per cm³. Phonon drag and polarons are left out, and whether the crystal can be so doped or so heated isn't calculated.", "The remaining notes are on the crystal's structure and ground state.", "With spin–orbit coupling a gap in r²SCAN is usually too narrow, so it needn't be nearer the real one than the gap without."], "structure": {"cell": {"a": 15.829, "b": 7.563, "c": 8.117, "beta": 112.79}, "sites": [["Bi", "8f", 0.1814, 0.1479, 0.1436], ["Te", "8f", 0.1139, 0.4263, 0.4647], ["S", "4e", 0, 0.8979, 0.25], ["O", "8f", 0.0128, 0.214, 0.9083], ["O", "8f", 0.0833, 0.0093, 0.2988], ["O", "8f", 0.1244, 0.3703, 0.2461], ["O", "8f", 0.1957, 0.2665, 0.6218], ["O", "8f", 0.2013, 0.3879, 0.0056]], "relaxed_in": "r²SCAN", "starting_structure": "a calculated one from the Materials Cloud three-dimensional crystals database, as copied in the data set Massive Atomic Diversity"}, "values": {"net_doping_per_cm3": [1e+18, 1e+19, 1e+20, 1e+21], "seebeck_coefficient_microvolt_per_K": {"300 K": [-672, -474, -279, -106], "600 K": [-742, -544, -346, -150], "900 K": [-772, -574, -375, -176]}, "seebeck_coefficient_with_scattering_by_density_of_states_microvolt_per_K": {"300 K": [-606, -408, -213, -61], "600 K": [-701, -502, -306, -124], "900 K": [-748, -550, -352, -161]}, "seebeck_coefficient_by_axis_microvolt_per_K": {"best conducting": {"300 K": [-684, -486, -292, -117], "600 K": [-749, -550, -352, -153], "900 K": [-773, -574, -376, -174]}, "second": {"300 K": [-648, -450, -254, -73], "600 K": [-723, -525, -327, -137], "900 K": [-774, -575, -378, -187]}, "third": {"300 K": [-645, -447, -250, -76], "600 K": [-726, -528, -330, -144], "900 K": [-767, -569, -371, -177]}}, "conductivity_over_relaxation_time_1e18_per_ohm_m_s": {"300 K": [0.0074, 0.074, 0.72, 5.6], "600 K": [0.0049, 0.049, 0.49, 4.1], "900 K": [0.0037, 0.037, 0.36, 3.2]}, "conductivity_over_relaxation_time_by_axis_1e18_per_ohm_m_s": {"best conducting": {"300 K": [0.015, 0.15, 1.4, 12], "600 K": [0.011, 0.11, 1.1, 9.3], "900 K": [0.0081, 0.081, 0.8, 7.2]}, "second": {"300 K": [0.0041, 0.041, 0.39, 2.4], "600 K": [0.0023, 0.023, 0.22, 1.7], "900 K": [0.0016, 0.016, 0.16, 1.4]}, "third": {"300 K": [0.0035, 0.034, 0.32, 1.9], "600 K": [0.0019, 0.019, 0.18, 1.4], "900 K": [0.0014, 0.014, 0.13, 1.1]}}, "fermi_level_above_the_conduction_band_bottom_eV": {"300 K": [-0.14, -0.08, -0.02, 0.06], "600 K": [-0.35, -0.23, -0.11, 0.03], "900 K": [-0.57, -0.39, -0.21, -0.01]}, "conductivity_mass_in_electron_masses": {"300 K": [3.8, 3.8, 3.9, 5.0], "600 K": [5.7, 5.7, 5.8, 6.8], "900 K": [7.6, 7.6, 7.7, 8.7]}, "seebeck_mass_in_electron_masses": {"300 K": [4.0, 4.0, 4.0, 3.9], "600 K": [3.4, 3.4, 3.4, 3.0], "900 K": [2.9, 2.9, 2.9, 2.6]}, "highest_power_factor_over_relaxation_time_1e10_W_per_m_K2_s": {"300 K": 7.6, "600 K": 9.9, "900 K": 10}, "doping_at_that_power_factor_per_cm3": {"300 K": 4e+20, "600 K": 6e+20, "900 K": 8e+20}, "seebeck_coefficient_at_that_power_factor_microvolt_per_K": {"300 K": -165, "600 K": -189, "900 K": -193}, "gap_of_these_bands_eV": 3.67}, "ground_state": {"method": "r²SCAN", "program": "dft", "energy_above_hull_meV_per_atom": 0, "magnetic_order": "none"}, "notes_on_the_results": {"notes": ["The bands have a gap of 3.67 eV, against a gap of 4.05 eV without spin–orbit coupling.", "Within 0.3 eV of their bottom, the conduction bands have minima at the zone-boundary point k = (1, 0, 0) (one valley), at the zone-boundary point k = (1, 0, 0) (one valley, 0.06 eV higher) and at a point near k = (0.88, 0.35, 0.02) (2 valleys, 0.29 eV higher). Here k is in the reciprocal axes of the conventional cell. Valleys with a barrier of under 15 meV between them count as one.", "The remaining notes are on the crystal's structure and ground state.", "Without spin–orbit coupling, a wide gap in r²SCAN of an oxide of Bi is typically within about 10% of the measured edge of absorption."]}, "run_times": {"this_property": ["r²SCAN+SOC single point with band energies, 3 runs (30 atoms, 3×3×3 k-mesh): from 22 s (bands at 5 k-points) to 1.9 min (bands at 111 k-points) on 16 vCPUs (AMD EPYC), summing to 2.9 min.", "BoltzTraP2, band interpolation and Boltzmann transport (30 atoms, 23 bands, 112 irreducible k-points): 6 s on 4 vCPUs (Intel Xeon).", "BoltzTraP2, band interpolation and search for valleys (30 atoms, 23 bands, 112 irreducible k-points): 3 s on 4 vCPUs (Intel Xeon).", "Together these used 47 vCPU-minutes."]}}